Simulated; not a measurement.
{"material": "amorphous P₀.₈Nb₀.₂O₂.₅ on GaN", "family": "amorphous insulators on GaN and silicon carbide", "design": {"channel": "GaN", "host": "P", "guest": "Nb", "share": 0.2, "nitrogen": 0}, "what": "one periodic stack of amorphous P₀.₈Nb₀.₂O₂.₅ and GaN(0001), with two interfaces", "formula": "Ga120Nb6H18N120O84P24", "method": "Quenched from the melt with the learned potential PET-MAD, and partly relaxed in r²SCAN with the channel's inner planes held. The barriers use this stack's line-up, HSE06 edges for the channel, and dielectric-dependent PBE0 edges for the vibrating glass. The channel is two mirrored halves, whose backs are capped with hydrogen and face each other across a gap.", "check_against_measurements": {"summary": "Barriers for holes were compared with 18 photoemission values from three groups, mostly of simple oxides on GaN. A change of insulator within one group's values was 0.63 eV off, against 1.03 eV for predicting no change, but among the metal oxides alone it was hardly better than predicting no change. Barriers for electrons failed the same check (1.6 eV off, no better than no change), and oxynitrides, the interface's own dipole and the other properties are unchecked.", "properties": {"barrier for holes": {"bar": "missed, with an error in a change of 0.63 eV, where 0.5 was allowed and predicting no change gives 1.03", "least_change_taken_as_resolved": "0.65 eV"}}, "failed": {"barrier for electrons": "an error in a change of 1.63 eV, against a bar of 0.50 and 1.60 for predicting no change"}}, "known_limit": "Against 12 measured cases on GaN and SiC, ten of this method's conduction edges were within about 0.8 eV, as often high as low. MgO's was about 3 eV too low, and that of an oxide of Al and Ti 1.5 eV too high. So a change in the barrier for electrons between insulators was no better than predicting none.", "caveats": ["By our own rule, a cell is partly crystallised if its cations' strongest Bragg peak is over half a perfect crystal's. Glassy ones have 0.15 to 0.4 of it, and some lie between.", "The hybrid's gaps of these glasses can miss those of real films by about 2 eV either way. Silica's is 9.9 eV against a measured 8.9 (Afanas'ev and Stesmans, 2000), and MgO's barriers on GaN are 2.3 eV for holes and 0.1 for electrons, against a measured 1.2 and 2.8 (Supardan and colleagues, 2019)."], "quench_ps": 13.8, "partly_crystallised": false, "strongest_bragg_peak_of_the_cations": 0.296, "barriers_ev": {"electrons": 3.227, "holes": 0.475}, "r2scan_gap_at_one_k_point_ev": 0.71, "largest_force_left_ev_angstrom": 1.743, "structure_from_learned_potential": {"lattice_angstrom": [[9.567, 5.524, 0.0], [-9.567, 5.524, 0.0], [0.0, 0.0, 50.149]], "sites_fractional": [["Ga", 0.9975, 0.4919, 0.5589], ["Ga", 0.1579, 0.8276, 0.5618], ["Ga", 0.99, 0.9972, 0.561], ["Ga", 0.1629, 0.3319, 0.5569], ["Ga", 0.3271, 0.6635, 0.5553], ["Ga", 0.3342, 0.1726, 0.5611], ["Ga", 0.4947, 0.4996, 0.558], ["Ga", 0.658, 0.8298, 0.5569], ["Ga", 0.4953, 0.9964, 0.558], ["Ga", 0.6668, 0.3313, 0.5577], ["Ga", 0.8238, 0.6548, 0.561], ["Ga", 0.8243, 0.1592, 0.5567], ["N", 0.1587, 0.6646, 0.5467], ["N", 0.3256, 0.9992, 0.5494], ["N", 0.163, 0.162, 0.5481], ["N", 0.3297, 0.4982, 0.5448], ["N", 0.4938, 0.8319, 0.544], ["N", 0.4992, 0.3336, 0.5466], ["N", 0.6636, 0.664, 0.547], ["N", 0.8271, 0.993, 0.5454], ["N", 0.6587, 0.1623, 0.5456], ["N", 0.8348, 0.4978, 0.5462], ["N", 0.9913, 0.8286, 0.5493], ["N", 0.9933, 0.3254, 0.5454], ["Ga", 0.1648, 0.6668, 0.5075], ["Ga", 0.3317, 0.9998, 0.5085], ["Ga", 0.1662, 0.1653, 0.5082], ["Ga", 0.3334, 0.4999, 0.5065], ["Ga", 0.4999, 0.8337, 0.5062], ["Ga", 0.4998, 0.333, 0.5076], ["Ga", 0.6669, 0.6663, 0.5077], ["Ga", 0.8332, 0.999, 0.507], ["Ga", 0.6656, 0.1661, 0.5069], ["Ga", 0.8341, 0.5004, 0.5075], ["Ga", 0.9985, 0.8325, 0.5089], ["Ga", 0.9992, 0.3327, 0.5069], ["N", 0.0, 0.5, 0.4949], ["N", 0.1667, 0.8333, 0.4949], ["N", 0.0, 0.0, 0.4949], ["N", 0.1667, 0.3333, 0.4949], ["N", 0.3333, 0.6667, 0.4949], ["N", 0.3333, 0.1667, 0.4949], ["N", 0.5, 0.5, 0.4949], ["N", 0.6667, 0.8333, 0.4949], ["N", 0.5, 0.0, 0.4949], ["N", 0.6667, 0.3333, 0.4949], ["N", 0.8333, 0.6667, 0.4949], ["N", 0.8333, 0.1667, 0.4949], ["Ga", 0.0, 0.5, 0.4559], ["Ga", 0.1667, 0.8333, 0.4559], ["Ga", 0.0, 0.0, 0.4559], ["Ga", 0.1667, 0.3333, 0.4559], ["Ga", 0.3333, 0.6667, 0.4559], ["Ga", 0.3333, 0.1667, 0.4559], ["Ga", 0.5, 0.5, 0.4559], ["Ga", 0.6667, 0.8333, 0.4559], ["Ga", 0.5, 0.0, 0.4559], ["Ga", 0.6667, 0.3333, 0.4559], ["Ga", 0.8333, 0.6667, 0.4559], ["Ga", 0.8333, 0.1667, 0.4559], ["N", 0.1667, 0.6667, 0.4431], ["N", 0.3333, 1.0, 0.4431], ["N", 0.1667, 0.1667, 0.4431], ["N", 0.3333, 0.5, 0.4431], ["N", 0.5, 0.8333, 0.4431], ["N", 0.5, 0.3333, 0.4431], ["N", 0.6667, 0.6667, 0.4431], ["N", 0.8333, 1.0, 0.4431], ["N", 0.6667, 0.1667, 0.4431], ["N", 0.8333, 0.5, 0.4431], ["N", 0.0, 0.8333, 0.4431], ["N", 1.0, 0.3333, 0.4431], ["Ga", 0.1667, 0.6667, 0.4041], ["Ga", 0.3333, 1.0, 0.4041], ["Ga", 0.1667, 0.1667, 0.4041], ["Ga", 0.3333, 0.5, 0.4041], ["Ga", 0.5, 0.8333, 0.4041], ["Ga", 0.5, 0.3333, 0.4041], ["Ga", 0.6667, 0.6667, 0.4041], ["Ga", 0.8333, 1.0, 0.4041], ["Ga", 0.6667, 0.1667, 0.4041], ["Ga", 0.8333, 0.5, 0.4041], ["Ga", 0.0, 0.8333, 0.4041], ["Ga", 1.0, 0.3333, 0.4041], ["N", 0.0, 0.5, 0.3914], ["N", 0.1667, 0.8333, 0.3914], ["N", 0.0, 0.0, 0.3914], ["N", 0.1667, 0.3333, 0.3914], ["N", 0.3333, 0.6667, 0.3914], ["N", 0.3333, 0.1667, 0.3914], ["N", 0.5, 0.5, 0.3914], ["N", 0.6667, 0.8333, 0.3914], ["N", 0.5, 0.0, 0.3914], ["N", 0.6667, 0.3333, 0.3914], ["N", 0.8333, 0.6667, 0.3914], ["N", 0.8333, 0.1667, 0.3914], ["Ga", 0.0, 0.5, 0.3523], ["Ga", 0.1667, 0.8333, 0.3523], ["Ga", 0.0, 0.0, 0.3523], ["Ga", 0.1667, 0.3333, 0.3523], ["Ga", 0.3333, 0.6667, 0.3523], ["Ga", 0.3333, 0.1667, 0.3523], ["Ga", 0.5, 0.5, 0.3523], ["Ga", 0.6667, 0.8333, 0.3523], ["Ga", 0.5, 0.0, 0.3523], ["Ga", 0.6667, 0.3333, 0.3523], ["Ga", 0.8333, 0.6667, 0.3523], ["Ga", 0.8333, 0.1667, 0.3523], ["N", 0.1667, 0.6667, 0.3396], ["N", 0.3333, 1.0, 0.3396], ["N", 0.1667, 0.1667, 0.3396], ["N", 0.3333, 0.5, 0.3396], ["N", 0.5, 0.8333, 0.3396], ["N", 0.5, 0.3333, 0.3396], ["N", 0.6667, 0.6667, 0.3396], ["N", 0.8333, 1.0, 0.3396], ["N", 0.6667, 0.1667, 0.3396], ["N", 0.8333, 0.5, 0.3396], ["N", 0.0, 0.8333, 0.3396], ["N", 1.0, 0.3333, 0.3396], ["H", 0.3333, 1.0, 0.3192], ["H", 0.1667, 0.1667, 0.3192], ["H", 0.3333, 0.5, 0.3192], ["H", 0.5, 0.8333, 0.3192], ["H", 0.6667, 0.6667, 0.3192], ["H", 0.6667, 0.1667, 0.3192], ["H", 0.8333, 0.5, 0.3192], ["H", 0.0, 0.8333, 0.3192], ["H", 1.0, 0.3333, 0.3192], ["Ga", 0.9979, 0.4988, 0.0013], ["Ga", 0.1681, 0.8329, 0.0006], ["Ga", 0.0057, 0.003, 1.0], ["Ga", 0.1608, 0.333, 0.9999], ["Ga", 0.3319, 0.6646, 0.0003], ["Ga", 0.3381, 0.1664, 0.9987], ["Ga", 0.4982, 0.4984, 0.0006], ["Ga", 0.6716, 0.8316, 1.0], ["Ga", 0.4987, 0.9958, 0.0012], ["Ga", 0.666, 0.3314, 0.0], ["Ga", 0.8324, 0.6657, 0.0008], ["Ga", 0.8329, 0.1677, 0.0027], ["N", 0.165, 0.6647, 0.0131], ["N", 0.3332, 0.9995, 0.0132], ["N", 0.1726, 0.1711, 0.0117], ["N", 0.3304, 0.498, 0.012], ["N", 0.5038, 0.8296, 0.0127], ["N", 0.5003, 0.3334, 0.0126], ["N", 0.6656, 0.6644, 0.0131], ["N", 0.8366, 0.0003, 0.0123], ["N", 0.6627, 0.1634, 0.0131], ["N", 0.8306, 0.499, 0.0126], ["N", 0.001, 0.833, 0.0123], ["N", 0.9978, 0.3336, 0.0151], ["Ga", 0.1664, 0.6663, 0.052], ["Ga", 0.3333, 0.0004, 0.0519], ["Ga", 0.1683, 0.1679, 0.0513], ["Ga", 0.3326, 0.4996, 0.0515], ["Ga", 0.5008, 0.8326, 0.0518], ["Ga", 0.4998, 0.333, 0.0516], ["Ga", 0.6664, 0.6663, 0.052], ["Ga", 0.834, 0.9998, 0.0519], ["Ga", 0.6658, 0.1664, 0.0521], ["Ga", 0.8329, 0.4997, 0.0519], ["Ga", 0.0005, 0.8334, 0.0517], ["Ga", 0.0003, 0.3338, 0.0529], ["N", 0.0, 0.5, 0.0646], ["N", 0.1667, 0.8333, 0.0646], ["N", 0.0, 0.0, 0.0646], ["N", 0.1667, 0.3333, 0.0646], ["N", 0.3333, 0.6667, 0.0646], ["N", 0.3333, 0.1667, 0.0646], ["N", 0.5, 0.5, 0.0646], ["N", 0.6667, 0.8333, 0.0646], ["N", 0.5, 0.0, 0.0646], ["N", 0.6667, 0.3333, 0.0646], ["N", 0.8333, 0.6667, 0.0646], ["N", 0.8333, 0.1667, 0.0646], ["Ga", 0.0, 0.5, 0.1036], ["Ga", 0.1667, 0.8333, 0.1036], ["Ga", 0.0, 0.0, 0.1036], ["Ga", 0.1667, 0.3333, 0.1036], ["Ga", 0.3333, 0.6667, 0.1036], ["Ga", 0.3333, 0.1667, 0.1036], ["Ga", 0.5, 0.5, 0.1036], ["Ga", 0.6667, 0.8333, 0.1036], ["Ga", 0.5, 0.0, 0.1036], ["Ga", 0.6667, 0.3333, 0.1036], ["Ga", 0.8333, 0.6667, 0.1036], ["Ga", 0.8333, 0.1667, 0.1036], ["N", 0.1667, 0.6667, 0.1163], ["N", 0.3333, 1.0, 0.1163], ["N", 0.1667, 0.1667, 0.1163], ["N", 0.3333, 0.5, 0.1163], ["N", 0.5, 0.8333, 0.1163], ["N", 0.5, 0.3333, 0.1163], ["N", 0.6667, 0.6667, 0.1163], ["N", 0.8333, 1.0, 0.1163], ["N", 0.6667, 0.1667, 0.1163], ["N", 0.8333, 0.5, 0.1163], ["N", 0.0, 0.8333, 0.1163], ["N", 1.0, 0.3333, 0.1163], ["Ga", 0.1667, 0.6667, 0.1554], ["Ga", 0.3333, 1.0, 0.1554], ["Ga", 0.1667, 0.1667, 0.1554], ["Ga", 0.3333, 0.5, 0.1554], ["Ga", 0.5, 0.8333, 0.1554], ["Ga", 0.5, 0.3333, 0.1554], ["Ga", 0.6667, 0.6667, 0.1554], ["Ga", 0.8333, 1.0, 0.1554], ["Ga", 0.6667, 0.1667, 0.1554], ["Ga", 0.8333, 0.5, 0.1554], ["Ga", 0.0, 0.8333, 0.1554], ["Ga", 1.0, 0.3333, 0.1554], ["N", 0.0, 0.5, 0.1681], ["N", 0.1667, 0.8333, 0.1681], ["N", 0.0, 0.0, 0.1681], ["N", 0.1667, 0.3333, 0.1681], ["N", 0.3333, 0.6667, 0.1681], ["N", 0.3333, 0.1667, 0.1681], ["N", 0.5, 0.5, 0.1681], ["N", 0.6667, 0.8333, 0.1681], ["N", 0.5, 0.0, 0.1681], ["N", 0.6667, 0.3333, 0.1681], ["N", 0.8333, 0.6667, 0.1681], ["N", 0.8333, 0.1667, 0.1681], ["Ga", 0.0, 0.5, 0.2072], ["Ga", 0.1667, 0.8333, 0.2072], ["Ga", 0.0, 0.0, 0.2072], ["Ga", 0.1667, 0.3333, 0.2072], ["Ga", 0.3333, 0.6667, 0.2072], ["Ga", 0.3333, 0.1667, 0.2072], ["Ga", 0.5, 0.5, 0.2072], ["Ga", 0.6667, 0.8333, 0.2072], ["Ga", 0.5, 0.0, 0.2072], ["Ga", 0.6667, 0.3333, 0.2072], ["Ga", 0.8333, 0.6667, 0.2072], ["Ga", 0.8333, 0.1667, 0.2072], ["N", 0.1667, 0.6667, 0.2199], ["N", 0.3333, 1.0, 0.2199], ["N", 0.1667, 0.1667, 0.2199], ["N", 0.3333, 0.5, 0.2199], ["N", 0.5, 0.8333, 0.2199], ["N", 0.5, 0.3333, 0.2199], ["N", 0.6667, 0.6667, 0.2199], ["N", 0.8333, 1.0, 0.2199], ["N", 0.6667, 0.1667, 0.2199], ["N", 0.8333, 0.5, 0.2199], ["N", 0.0, 0.8333, 0.2199], ["N", 1.0, 0.3333, 0.2199], ["H", 0.3333, 1.0, 0.2403], ["H", 0.1667, 0.1667, 0.2403], ["H", 0.3333, 0.5, 0.2403], ["H", 0.5, 0.8333, 0.2403], ["H", 0.6667, 0.6667, 0.2403], ["H", 0.6667, 0.1667, 0.2403], ["H", 0.8333, 0.5, 0.2403], ["H", 0.0, 0.8333, 0.2403], ["H", 1.0, 0.3333, 0.2403], ["O", 0.8721, 0.1794, 0.7204], ["P", 0.5238, 0.2382, 0.9459], ["O", 0.9793, 0.1154, 0.9302], ["O", 0.3457, 0.3605, 0.6374], ["P", 0.7849, 0.7631, 0.947], ["O", 0.8309, 0.6788, 0.9636], ["O", 0.7233, 0.8356, 0.9635], ["P", 0.8888, 0.5434, 0.7115], ["O", 0.5506, 0.714, 0.6694], ["O", 0.0923, 0.9346, 0.68], ["O", 0.228, 0.4009, 0.6759], ["O", 0.7254, 0.1386, 0.64], ["Nb", 0.552, 0.9763, 0.9136], ["O", 0.2078, 0.8349, 0.9643], ["O", 0.0841, 0.4769, 0.7369], ["O", 0.3055, 0.2182, 0.6783], ["O", 0.6289, 0.6901, 0.7223], ["P", 0.4225, 0.424, 0.94], ["O", 0.4443, 0.0229, 0.8351], ["O", 0.1819, 0.5051, 0.6327], ["O", 0.4205, 0.6765, 0.7705], ["O", 0.9579, 0.3222, 0.9248], ["P", 0.1888, 0.8691, 0.7757], ["P", 0.0459, 0.0186, 0.9347], ["O", 0.252, 0.9323, 0.8044], ["O", 0.6631, 0.0017, 0.8377], ["O", 0.9841, 0.8165, 0.637], ["P", 0.8542, 0.2713, 0.702], ["O", 0.7699, 0.5881, 0.596], ["O", 0.4855, 0.4629, 0.6804], ["O", 0.1787, 0.3656, 0.5929], ["P", 0.9152, 0.176, 0.9094], ["O", 0.247, 0.9394, 0.6386], ["O", 0.5594, 0.7981, 0.9152], ["O", 0.3426, 0.9733, 0.7003], ["O", 0.4578, 0.7987, 0.6331], ["P", 0.0921, 0.4038, 0.6113], ["O", 0.2915, 0.8133, 0.7656], ["O", 0.9903, 0.3302, 0.775], ["O", 0.1099, 0.6803, 0.6427], ["O", 0.9935, 0.2673, 0.6264], ["Nb", 0.3008, 0.0395, 0.6743], ["O", 0.3515, 0.8467, 0.9242], ["O", 0.8252, 0.4742, 0.6356], ["O", 0.8299, 0.7979, 0.6756], ["O", 0.9071, 0.8679, 0.929], ["O", 0.2799, 0.3144, 0.9449], ["P", 0.9689, 0.3364, 0.956], ["P", 0.436, 0.3665, 0.6131], ["O", 0.9587, 0.0128, 0.597], ["P", 0.6282, 0.1104, 0.6625], ["O", 0.5131, 0.355, 0.9293], ["P", 0.594, 0.0742, 0.8488], ["P", 0.9672, 0.8988, 0.6622], ["O", 0.1052, 0.3498, 0.9658], ["O", 0.9617, 0.3459, 0.6802], ["O", 0.5971, 0.8022, 0.5926], ["O", 0.1581, 0.0388, 0.9171], ["P", 0.4704, 0.8126, 0.6018], ["O", 0.5067, 0.5159, 0.9639], ["P", 0.1183, 0.8042, 0.6291], ["Nb", 0.6535, 0.639, 0.6927], ["O", 0.6556, 0.2209, 0.8566], ["P", 0.3374, 0.3654, 0.6703], ["O", 0.5789, 0.4057, 0.6262], ["P", 0.316, 0.8776, 0.8268], ["Nb", 0.1252, 0.5417, 0.6691], ["O", 0.4362, 0.53, 0.9173], ["P", 0.5685, 0.6701, 0.9056], ["O", 0.3242, 0.6879, 0.9635], ["O", 0.9659, 0.4685, 0.9642], ["O", 0.6966, 0.3326, 0.5937], ["O", 0.1861, 0.9692, 0.7573], ["O", 0.999, 0.5932, 0.6899], ["O", 0.7004, 0.1931, 0.6879], ["O", 0.2228, 0.7937, 0.8479], ["O", 0.0502, 0.7336, 0.7819], ["O", 0.789, 0.1106, 0.5917], ["O", 0.395, 0.1583, 0.9636], ["P", 0.0738, 0.3467, 0.7502], ["O", 0.7623, 0.55, 0.7004], ["O", 0.1178, 0.7979, 0.5986], ["O", 0.6851, 0.6668, 0.9249], ["O", 0.5395, 0.1447, 0.9254], ["O", 0.1778, 0.5893, 0.7911], ["O", 0.5934, 0.6596, 0.8777], ["O", 0.8429, 0.4512, 0.7866], ["O", 0.8421, 0.201, 0.9664], ["P", 0.7344, 0.4559, 0.6131], ["O", 0.3673, 0.2262, 0.5984], ["O", 0.936, 0.6125, 0.7379], ["O", 0.7137, 0.8984, 0.638], ["O", 0.8258, 0.3814, 0.7167], ["O", 0.5737, 0.9502, 0.672], ["O", 0.5249, 0.9848, 0.8794], ["O", 0.4775, 0.9491, 0.9648], ["O", 0.1518, 0.2811, 0.7421], ["O", 0.9718, 0.0282, 0.6512], ["O", 0.3343, 0.6896, 0.592], ["Nb", 0.8666, 0.0732, 0.6203], ["O", 0.482, 0.9526, 0.5946], ["O", 0.5006, 0.1237, 0.6573], ["P", 0.3246, 0.7108, 0.7837], ["P", 0.3336, 0.8256, 0.9543], ["O", 0.0126, 0.4594, 0.5949], ["O", 0.385, 0.8042, 0.8101], ["O", 0.2728, 0.6603, 0.6842], ["O", 0.4629, 0.4867, 0.5947], ["Nb", 0.9989, 0.5397, 0.7714], ["O", 0.754, 0.0839, 0.9143], ["P", 0.5806, 0.8393, 0.6538], ["O", 0.9643, 0.1959, 0.8822], ["O", 0.6555, 0.3167, 0.9631], ["O", 0.0627, 0.0186, 0.965]]}, "structure_after_r2scan": {"lattice_angstrom": [[9.567, 5.524, 0.0], [-9.567, 5.524, 0.0], [0.0, 0.0, 50.149]], "sites_fractional": [["Ga", 0.0002, 0.4941, 0.5609], ["Ga", 0.1614, 0.8296, 0.5632], ["Ga", 0.9932, 0.0005, 0.5619], ["Ga", 0.1648, 0.3351, 0.5594], ["Ga", 0.3278, 0.664, 0.5558], ["Ga", 0.3362, 0.1745, 0.562], ["Ga", 0.4965, 0.5009, 0.559], ["Ga", 0.6594, 0.8303, 0.557], ["Ga", 0.4966, 0.9971, 0.5586], ["Ga", 0.67, 0.3332, 0.5586], ["Ga", 0.8255, 0.6563, 0.5614], ["Ga", 0.8249, 0.159, 0.5585], ["N", 0.16, 0.6662, 0.547], ["N", 0.3275, 0.0011, 0.5496], ["N", 0.1658, 0.1662, 0.5487], ["N", 0.331, 0.4986, 0.5454], ["N", 0.4948, 0.8327, 0.544], ["N", 0.5018, 0.3352, 0.5472], ["N", 0.6648, 0.6643, 0.5469], ["N", 0.8288, 0.9944, 0.5458], ["N", 0.6606, 0.1634, 0.5461], ["N", 0.838, 0.4995, 0.5466], ["N", 0.9942, 0.8306, 0.5501], ["N", 0.9945, 0.3267, 0.5467], ["Ga", 0.1646, 0.6669, 0.508], ["Ga", 0.3318, 0.0, 0.509], ["Ga", 0.1666, 0.1664, 0.5088], ["Ga", 0.3332, 0.4995, 0.507], ["Ga", 0.4998, 0.8338, 0.5063], ["Ga", 0.5001, 0.3333, 0.508], ["Ga", 0.6669, 0.6661, 0.5079], ["Ga", 0.8334, 0.9995, 0.5075], ["Ga", 0.6658, 0.1662, 0.5075], ["Ga", 0.8348, 0.5005, 0.508], ["Ga", 0.9989, 0.8328, 0.5095], ["Ga", 0.9993, 0.3329, 0.5079], ["N", 0.0, 0.5, 0.4949], ["N", 0.1667, 0.8333, 0.4949], ["N", 0.0, 0.0, 0.4949], ["N", 0.1667, 0.3333, 0.4949], ["N", 0.3333, 0.6667, 0.4949], ["N", 0.3333, 0.1667, 0.4949], ["N", 0.5, 0.5, 0.4949], ["N", 0.6667, 0.8333, 0.4949], ["N", 0.5, 0.0, 0.4949], ["N", 0.6667, 0.3333, 0.4949], ["N", 0.8333, 0.6667, 0.4949], ["N", 0.8333, 0.1667, 0.4949], ["Ga", 0.0, 0.5, 0.4559], ["Ga", 0.1667, 0.8333, 0.4559], ["Ga", 0.0, 0.0, 0.4559], ["Ga", 0.1667, 0.3333, 0.4559], ["Ga", 0.3333, 0.6667, 0.4559], ["Ga", 0.3333, 0.1667, 0.4559], ["Ga", 0.5, 0.5, 0.4559], ["Ga", 0.6667, 0.8333, 0.4559], ["Ga", 0.5, 0.0, 0.4559], ["Ga", 0.6667, 0.3333, 0.4559], ["Ga", 0.8333, 0.6667, 0.4559], ["Ga", 0.8333, 0.1667, 0.4559], ["N", 0.1667, 0.6667, 0.4431], ["N", 0.3333, 1.0, 0.4431], ["N", 0.1667, 0.1667, 0.4431], ["N", 0.3333, 0.5, 0.4431], ["N", 0.5, 0.8333, 0.4431], ["N", 0.5, 0.3333, 0.4431], ["N", 0.6667, 0.6667, 0.4431], ["N", 0.8333, 1.0, 0.4431], ["N", 0.6667, 0.1667, 0.4431], ["N", 0.8333, 0.5, 0.4431], ["N", 0.0, 0.8333, 0.4431], ["N", 1.0, 0.3333, 0.4431], ["Ga", 0.1667, 0.6667, 0.4041], ["Ga", 0.3333, 1.0, 0.4041], ["Ga", 0.1667, 0.1667, 0.4041], ["Ga", 0.3333, 0.5, 0.4041], ["Ga", 0.5, 0.8333, 0.4041], ["Ga", 0.5, 0.3333, 0.4041], ["Ga", 0.6667, 0.6667, 0.4041], ["Ga", 0.8333, 1.0, 0.4041], ["Ga", 0.6667, 0.1667, 0.4041], ["Ga", 0.8333, 0.5, 0.4041], ["Ga", 0.0, 0.8333, 0.4041], ["Ga", 1.0, 0.3333, 0.4041], ["N", 0.0, 0.5, 0.3914], ["N", 0.1667, 0.8333, 0.3914], ["N", 0.0, 0.0, 0.3914], ["N", 0.1667, 0.3333, 0.3914], ["N", 0.3333, 0.6667, 0.3914], ["N", 0.3333, 0.1667, 0.3914], ["N", 0.5, 0.5, 0.3914], ["N", 0.6667, 0.8333, 0.3914], ["N", 0.5, 0.0, 0.3914], ["N", 0.6667, 0.3333, 0.3914], ["N", 0.8333, 0.6667, 0.3914], ["N", 0.8333, 0.1667, 0.3914], ["Ga", 0.0, 0.5, 0.3523], ["Ga", 0.1667, 0.8333, 0.3523], ["Ga", 0.0, 0.0, 0.3523], ["Ga", 0.1667, 0.3333, 0.3523], ["Ga", 0.3333, 0.6667, 0.3523], ["Ga", 0.3333, 0.1667, 0.3523], ["Ga", 0.5, 0.5, 0.3523], ["Ga", 0.6667, 0.8333, 0.3523], ["Ga", 0.5, 0.0, 0.3523], ["Ga", 0.6667, 0.3333, 0.3523], ["Ga", 0.8333, 0.6667, 0.3523], ["Ga", 0.8333, 0.1667, 0.3523], ["N", 0.1667, 0.6667, 0.3396], ["N", 0.3333, 1.0, 0.3396], ["N", 0.1667, 0.1667, 0.3396], ["N", 0.3333, 0.5, 0.3396], ["N", 0.5, 0.8333, 0.3396], ["N", 0.5, 0.3333, 0.3396], ["N", 0.6667, 0.6667, 0.3396], ["N", 0.8333, 1.0, 0.3396], ["N", 0.6667, 0.1667, 0.3396], ["N", 0.8333, 0.5, 0.3396], ["N", 0.0, 0.8333, 0.3396], ["N", 1.0, 0.3333, 0.3396], ["H", 0.3333, 1.0, 0.3192], ["H", 0.1667, 0.1667, 0.3192], ["H", 0.3333, 0.5, 0.3192], ["H", 0.5, 0.8333, 0.3192], ["H", 0.6667, 0.6667, 0.3192], ["H", 0.6667, 0.1667, 0.3192], ["H", 0.8333, 0.5, 0.3192], ["H", 0.0, 0.8333, 0.3192], ["H", 1.0, 0.3333, 0.3192], ["Ga", 0.9975, 0.4976, 0.0008], ["Ga", 0.168, 0.8334, 0.0011], ["Ga", 0.0042, 0.0041, 0.0003], ["Ga", 0.1719, 0.3353, 0.9952], ["Ga", 0.3318, 0.6663, 0.0007], ["Ga", 0.336, 0.1666, 0.9994], ["Ga", 0.5027, 0.5016, 0.0029], ["Ga", 0.6711, 0.8328, 0.0001], ["Ga", 0.4978, 0.9963, 0.001], ["Ga", 0.6642, 0.3309, 0.9995], ["Ga", 0.8327, 0.6677, 0.0], ["Ga", 0.8349, 0.1695, 0.0022], ["N", 0.1636, 0.6641, 0.0133], ["N", 0.3334, 0.9994, 0.0137], ["N", 0.1713, 0.1712, 0.0117], ["N", 0.3323, 0.5006, 0.012], ["N", 0.5037, 0.831, 0.0129], ["N", 0.5004, 0.3326, 0.0132], ["N", 0.6703, 0.6694, 0.014], ["N", 0.8355, 0.0012, 0.0125], ["N", 0.6633, 0.1644, 0.0129], ["N", 0.8297, 0.4997, 0.0121], ["N", 0.0011, 0.8343, 0.0122], ["N", 0.0035, 0.3347, 0.0138], ["Ga", 0.1659, 0.666, 0.0519], ["Ga", 0.3334, 0.0004, 0.052], ["Ga", 0.168, 0.1689, 0.0509], ["Ga", 0.3313, 0.4991, 0.0512], ["Ga", 0.5008, 0.8328, 0.0517], ["Ga", 0.4998, 0.3323, 0.0519], ["Ga", 0.6676, 0.6676, 0.0523], ["Ga", 0.8337, 0.0002, 0.0517], ["Ga", 0.6659, 0.1664, 0.0518], ["Ga", 0.8326, 0.4998, 0.0514], ["Ga", 0.0003, 0.8336, 0.0515], ["Ga", 0.0017, 0.334, 0.0517], ["N", 0.0, 0.5, 0.0646], ["N", 0.1667, 0.8333, 0.0646], ["N", 0.0, 0.0, 0.0646], ["N", 0.1667, 0.3333, 0.0646], ["N", 0.3333, 0.6667, 0.0646], ["N", 0.3333, 0.1667, 0.0646], ["N", 0.5, 0.5, 0.0646], ["N", 0.6667, 0.8333, 0.0646], ["N", 0.5, 0.0, 0.0646], ["N", 0.6667, 0.3333, 0.0646], ["N", 0.8333, 0.6667, 0.0646], ["N", 0.8333, 0.1667, 0.0646], ["Ga", 0.0, 0.5, 0.1036], ["Ga", 0.1667, 0.8333, 0.1036], ["Ga", 0.0, 0.0, 0.1036], ["Ga", 0.1667, 0.3333, 0.1036], ["Ga", 0.3333, 0.6667, 0.1036], ["Ga", 0.3333, 0.1667, 0.1036], ["Ga", 0.5, 0.5, 0.1036], ["Ga", 0.6667, 0.8333, 0.1036], ["Ga", 0.5, 0.0, 0.1036], ["Ga", 0.6667, 0.3333, 0.1036], ["Ga", 0.8333, 0.6667, 0.1036], ["Ga", 0.8333, 0.1667, 0.1036], ["N", 0.1667, 0.6667, 0.1163], ["N", 0.3333, 1.0, 0.1163], ["N", 0.1667, 0.1667, 0.1163], ["N", 0.3333, 0.5, 0.1163], ["N", 0.5, 0.8333, 0.1163], ["N", 0.5, 0.3333, 0.1163], ["N", 0.6667, 0.6667, 0.1163], ["N", 0.8333, 1.0, 0.1163], ["N", 0.6667, 0.1667, 0.1163], ["N", 0.8333, 0.5, 0.1163], ["N", 0.0, 0.8333, 0.1163], ["N", 1.0, 0.3333, 0.1163], ["Ga", 0.1667, 0.6667, 0.1554], ["Ga", 0.3333, 1.0, 0.1554], ["Ga", 0.1667, 0.1667, 0.1554], ["Ga", 0.3333, 0.5, 0.1554], ["Ga", 0.5, 0.8333, 0.1554], ["Ga", 0.5, 0.3333, 0.1554], ["Ga", 0.6667, 0.6667, 0.1554], ["Ga", 0.8333, 1.0, 0.1554], ["Ga", 0.6667, 0.1667, 0.1554], ["Ga", 0.8333, 0.5, 0.1554], ["Ga", 0.0, 0.8333, 0.1554], ["Ga", 1.0, 0.3333, 0.1554], ["N", 0.0, 0.5, 0.1681], ["N", 0.1667, 0.8333, 0.1681], ["N", 0.0, 0.0, 0.1681], ["N", 0.1667, 0.3333, 0.1681], ["N", 0.3333, 0.6667, 0.1681], ["N", 0.3333, 0.1667, 0.1681], ["N", 0.5, 0.5, 0.1681], ["N", 0.6667, 0.8333, 0.1681], ["N", 0.5, 0.0, 0.1681], ["N", 0.6667, 0.3333, 0.1681], ["N", 0.8333, 0.6667, 0.1681], ["N", 0.8333, 0.1667, 0.1681], ["Ga", 0.0, 0.5, 0.2072], ["Ga", 0.1667, 0.8333, 0.2072], ["Ga", 0.0, 0.0, 0.2072], ["Ga", 0.1667, 0.3333, 0.2072], ["Ga", 0.3333, 0.6667, 0.2072], ["Ga", 0.3333, 0.1667, 0.2072], ["Ga", 0.5, 0.5, 0.2072], ["Ga", 0.6667, 0.8333, 0.2072], ["Ga", 0.5, 0.0, 0.2072], ["Ga", 0.6667, 0.3333, 0.2072], ["Ga", 0.8333, 0.6667, 0.2072], ["Ga", 0.8333, 0.1667, 0.2072], ["N", 0.1667, 0.6667, 0.2199], ["N", 0.3333, 1.0, 0.2199], ["N", 0.1667, 0.1667, 0.2199], ["N", 0.3333, 0.5, 0.2199], ["N", 0.5, 0.8333, 0.2199], ["N", 0.5, 0.3333, 0.2199], ["N", 0.6667, 0.6667, 0.2199], ["N", 0.8333, 1.0, 0.2199], ["N", 0.6667, 0.1667, 0.2199], ["N", 0.8333, 0.5, 0.2199], ["N", 0.0, 0.8333, 0.2199], ["N", 1.0, 0.3333, 0.2199], ["H", 0.3333, 1.0, 0.2403], ["H", 0.1667, 0.1667, 0.2403], ["H", 0.3333, 0.5, 0.2403], ["H", 0.5, 0.8333, 0.2403], ["H", 0.6667, 0.6667, 0.2403], ["H", 0.6667, 0.1667, 0.2403], ["H", 0.8333, 0.5, 0.2403], ["H", 0.0, 0.8333, 0.2403], ["H", 1.0, 0.3333, 0.2403], ["O", 0.9358, 0.23, 0.7245], ["P", 0.5051, 0.2238, 0.9462], ["O", 0.9692, 0.1219, 0.9272], ["O", 0.3543, 0.3631, 0.6392], ["P", 0.7771, 0.7654, 0.9462], ["O", 0.8356, 0.6918, 0.9629], ["O", 0.7131, 0.8339, 0.9632], ["P", 0.9038, 0.5406, 0.7136], ["O", 0.5621, 0.6939, 0.6644], ["O", 0.1033, 0.9429, 0.6808], ["O", 0.2574, 0.4173, 0.6795], ["O", 0.7377, 0.135, 0.6451], ["Nb", 0.5349, 0.9692, 0.9111], ["O", 0.2008, 0.8312, 0.9649], ["O", 0.1186, 0.4871, 0.7216], ["O", 0.3163, 0.2201, 0.6802], ["O", 0.6391, 0.7104, 0.7185], ["P", 0.4316, 0.4323, 0.948], ["O", 0.4857, 0.0687, 0.8304], ["O", 0.1843, 0.5038, 0.6375], ["O", 0.4802, 0.7236, 0.7689], ["O", 0.9349, 0.3214, 0.9236], ["P", 0.2233, 0.8903, 0.7714], ["P", 0.0311, 0.0242, 0.9339], ["O", 0.2954, 0.9712, 0.7987], ["O", 0.6954, 0.0348, 0.8379], ["O", 0.0094, 0.8352, 0.6365], ["P", 0.8762, 0.2747, 0.7019], ["O", 0.77, 0.5916, 0.5962], ["O", 0.5079, 0.4587, 0.6816], ["O", 0.1873, 0.3804, 0.595], ["P", 0.8959, 0.178, 0.9071], ["O", 0.2713, 0.9485, 0.6415], ["O", 0.5424, 0.7894, 0.9165], ["O", 0.3349, 0.961, 0.7047], ["O", 0.4632, 0.7958, 0.633], ["P", 0.101, 0.4177, 0.6142], ["O", 0.3308, 0.8393, 0.7619], ["O", 0.0451, 0.3772, 0.7648], ["O", 0.1245, 0.6884, 0.6452], ["O", 0.9927, 0.274, 0.6261], ["Nb", 0.3124, 0.0384, 0.6781], ["O", 0.3369, 0.8406, 0.9243], ["O", 0.8308, 0.4865, 0.6364], ["O", 0.8443, 0.8003, 0.674], ["O", 0.8947, 0.873, 0.9276], ["O", 0.307, 0.3395, 0.9647], ["P", 0.9558, 0.3347, 0.9545], ["P", 0.4393, 0.3681, 0.6142], ["O", 0.9698, 0.0255, 0.5975], ["P", 0.6439, 0.0921, 0.6687], ["O", 0.4782, 0.3391, 0.9318], ["P", 0.626, 0.1098, 0.8466], ["P", 0.9829, 0.907, 0.6618], ["O", 0.0953, 0.3492, 0.9623], ["O", 0.964, 0.3322, 0.6776], ["O", 0.5974, 0.7989, 0.5923], ["O", 0.154, 0.0496, 0.9192], ["P", 0.472, 0.8105, 0.6019], ["O", 0.5488, 0.5284, 0.967], ["P", 0.142, 0.8131, 0.6311], ["Nb", 0.6735, 0.6432, 0.6918], ["O", 0.6708, 0.2374, 0.8617], ["P", 0.3568, 0.3691, 0.6726], ["O", 0.5827, 0.4036, 0.6264], ["P", 0.3577, 0.9211, 0.822], ["Nb", 0.1577, 0.5468, 0.6783], ["O", 0.4157, 0.5266, 0.9268], ["P", 0.5407, 0.6551, 0.9086], ["O", 0.3185, 0.6856, 0.964], ["O", 0.9539, 0.4657, 0.9642], ["O", 0.709, 0.3397, 0.5943], ["O", 0.2069, 0.9788, 0.7521], ["O", 0.016, 0.6001, 0.6922], ["O", 0.7293, 0.1406, 0.6955], ["O", 0.2636, 0.8418, 0.8435], ["O", 0.092, 0.7541, 0.7804], ["O", 0.7853, 0.1081, 0.5932], ["O", 0.3813, 0.1398, 0.9647], ["P", 0.0975, 0.3577, 0.7377], ["O", 0.7878, 0.571, 0.7058], ["O", 0.1467, 0.8132, 0.6002], ["O", 0.6745, 0.6652, 0.9246], ["O", 0.52, 0.1391, 0.9243], ["O", 0.2338, 0.6219, 0.7896], ["O", 0.5329, 0.6123, 0.8813], ["O", 0.9095, 0.4718, 0.7973], ["O", 0.8337, 0.199, 0.9661], ["P", 0.7397, 0.4617, 0.6137], ["O", 0.3673, 0.2281, 0.5992], ["O", 0.9455, 0.579, 0.7419], ["O", 0.7214, 0.8978, 0.6365], ["O", 0.8216, 0.3734, 0.712], ["O", 0.5784, 0.9264, 0.6732], ["O", 0.5093, 0.9726, 0.8778], ["O", 0.4703, 0.9455, 0.9649], ["O", 0.1928, 0.3047, 0.7344], ["O", 0.9802, 0.0355, 0.6519], ["O", 0.3352, 0.6874, 0.5924], ["Nb", 0.8748, 0.0803, 0.6215], ["O", 0.4837, 0.9507, 0.5949], ["O", 0.5268, 0.124, 0.6678], ["P", 0.3757, 0.7486, 0.7809], ["P", 0.3266, 0.8227, 0.9544], ["O", 0.0279, 0.479, 0.5971], ["O", 0.43, 0.8473, 0.8069], ["O", 0.3122, 0.6901, 0.6846], ["O", 0.4667, 0.4884, 0.5957], ["Nb", 0.041, 0.5538, 0.7756], ["O", 0.7381, 0.0804, 0.9135], ["P", 0.5881, 0.8268, 0.6524], ["O", 0.9444, 0.2031, 0.88], ["O", 0.6392, 0.3071, 0.9626], ["O", 0.0377, 0.0273, 0.9645]]}, "definitions": "The barrier for holes is the channel's valence edge less the insulator's, and that for electrons is the insulator's conduction edge less the channel's. By our own rule, the glass's valence edge passes over one filled level for every 20 anions, which in oxides usually puts it 0.2 to 0.7 eV under the highest, and with nitrogen can put it further. Its conduction edge passes over up to as many empty levels that are spread over fewer than ten atoms.", "run_times": ["r²SCAN and HSE06 on the channel's crystal (4 atoms): 11 s on 16 vCPUs (Intel Xeon).", "melt, quench and vibrations of the glass with PET-MAD, 6 runs (105 atoms): 2,939 to 4,250 s each on 4 vCPUs (AMD EPYC).", "r²SCAN relaxation of the glass in the DFT code, 6 runs (105 atoms): 269 to 955 s each on 16 vCPUs (Intel Xeon).", "levels of the glass in the DFT code, once with HSE06 and twice with dielectric-dependent PBE0, 6 runs (105 atoms): 385 to 1,620 s each on 16 vCPUs (Intel Xeon).", "melt and quench of the insulator on the channel with PET-MAD, 10 runs (282 atoms): 523 to 1,828 s each on 16 vCPUs (AMD EPYC, Intel Xeon).", "r²SCAN relaxation of the stack in the DFT code, 10 runs (372 atoms): 819 to 1,743 s each on 16 vCPUs (Intel Xeon)."]}